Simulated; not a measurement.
{"formula": "MgCr2SnSe6", "space_group": "R3", "property": "lattice thermal conductivity", "of": {"temperature_K": 600}, "method": {"name": "the phonons' Boltzmann equation with three-phonon, four-phonon and isotope scattering but none by spins, and wave-like tunnelling between branches, on forces from r²SCAN", "program": "The DFT code, phono3py 4.13 and FourPhonon 1.3, with our own scripts for the force constants", "known_error": "In our test of r²SCAN near 300 K on 44 crystals that are bonded in three dimensions, it lay typically 13% above single crystals' measured values and 50% above polycrystals', and one in ten was off by a factor of 2. None of those was a metal or a magnet, or held hydrogen."}, "notes": ["The crystal is taken as perfectly ordered, and any mixing of its elements on one kind of site, as in a solid solution, would usually lower the conductivity, and greatly if their masses differ widely.", "The conductivity is a mean over directions, for the perfect lattice as it is at 0 K, whether or not that survives to this temperature.", "The force constants were fitted to the forces in 142 randomly displaced supercells, with Born charges found by perturbation theory with PBEsol+U, on the crystal as relaxed in that, with a U of 2.8 eV on Cr.", "The forces are those of the ferromagnetic state that was calculated, at 0 K. Heat that the spins carry is left out, and so is their scattering of phonons. That scattering would lower the lattice's part, above all where the spins are disordered. In our test at 300 K, MnF₂, MnO and MnTe, and NiO and Fe₂O₃ with a U, came out at 0.7 to 1.4 times their measured conductivities, but Cr₂O₃ at 3.4 times.", "The strongest bonds set the cubic forces' share, which says little of a loosely held atom.", "The carriers' medians are weighted by the heat that each mode carries, and that of the free path needn't be the product of the other two. These medians follow whichever modes still carry the heat, so more scattering can raise them.", "Branches are counted from the lowest at each wavevector.", "The phonons' mesh has 1,089 wavevectors, and a listed mode's share of the heat is that of all its equivalent wavevectors together. The modes nearest Γ also stand for the longer waves that the mesh misses, so their shares, and those of the lowest frequencies, depend on the mesh.", "Tunnelling between branches is in the conductivity, and is left out of the shares of the heat and of the medians.", "An element's sites are numbered in the order in which the structure lists them.", "The heat capacity and the diffusivity too are the vibrations' alone.", "Wavevectors q are in the reciprocal axes of the conventional cell.", "The values leave out spin–orbit coupling.", "The remaining notes are on the crystal's structure and ground state.", "With spin–orbit coupling a gap in r²SCAN is usually too narrow, so it needn't be nearer the real one than the gap without.", "r²SCAN can choose the wrong magnetic order, or give one to a crystal that really has none."], "caution": "The crystal's structure or ground state is in some doubt; see the notes after the results.", "values": {"conductivity_W_per_m_K": 2.2, "conductivity_by_axis_W_per_m_K": {"a": 2.1, "b": 2.1, "c": 2.5}, "isotopically_pure_conductivity_W_per_m_K": 2.2, "conductivity_in_100_nm_grains_W_per_m_K": 1.6, "conductivity_by_axis_within_one_100_nm_grain_W_per_m_K": {"a": 1.5, "b": 1.5, "c": 1.7}, "frequency_below_which_heat_is_carried_in_100_nm_grains_cm-1": {"50%": 52, "90%": 121}, "percent_of_heat_by_the_lowest_three_branches_in_100_nm_grains": 80, "lattice_thermal_diffusivity_mm2_per_s": 1.2, "isochoric_heat_capacity_MJ_per_m3_K": 1.84, "heat_carriers": {"median_free_path_nm": 33, "median_speed_km_per_s": 2.4, "median_lifetime_ps": 11, "percent_of_heat_capacity_that_carries_half_the_heat": 0.68}, "frequency_below_which_heat_is_carried_cm-1": {"50%": 43, "90%": 104}, "percent_of_heat_by_frequency_cm-1": {"0 to 20": 5, "20 to 40": 42, "40 to 60": 27, "60 to 80": 12, "80 to 100": 3, "100 to 120": 3, "120 to 140": 3, "over 140": 4}, "percent_of_heat_by_branch": {"1": 33, "2": 22, "3": 32, "4": 2, "5": 1, "6": 1, "7 to 30": 11}, "modes_that_carry_the_most_heat": [{"branch": 3, "at": "q = (1/11, 0, 0)", "equivalent_wavevectors": 6, "frequency_cm-1": 25, "speed_km_per_s": 4.7, "lifetime_ps": 33, "percent_of_heat": 6.1}, {"branch": 3, "at": "q = (0, 0, 1/3)", "equivalent_wavevectors": 2, "frequency_cm-1": 28, "speed_km_per_s": 4.4, "lifetime_ps": 53, "percent_of_heat": 3.9}, {"branch": 1, "at": "q = (1/11, 0, 1/3)", "equivalent_wavevectors": 6, "frequency_cm-1": 20, "speed_km_per_s": 2.4, "lifetime_ps": 78, "percent_of_heat": 3.8}, {"branch": 3, "at": "q = (1/11, 0, 1/3)", "equivalent_wavevectors": 6, "frequency_cm-1": 38, "speed_km_per_s": 4.4, "lifetime_ps": 19, "percent_of_heat": 3.0}, {"branch": 1, "at": "q = (0, 1/11, 1/3)", "equivalent_wavevectors": 6, "frequency_cm-1": 20, "speed_km_per_s": 2.5, "lifetime_ps": 54, "percent_of_heat": 2.8}, {"branch": 1, "at": "q = (1/11, 0, 0)", "equivalent_wavevectors": 6, "frequency_cm-1": 14, "speed_km_per_s": 2.7, "lifetime_ps": 44, "percent_of_heat": 2.6}, {"branch": 3, "at": "q = (0, 1/11, 1/3)", "equivalent_wavevectors": 6, "frequency_cm-1": 39, "speed_km_per_s": 4.5, "lifetime_ps": 13, "percent_of_heat": 2.2}, {"branch": 3, "at": "q = (1/11, 1/11, 0)", "equivalent_wavevectors": 6, "frequency_cm-1": 43, "speed_km_per_s": 4.5, "lifetime_ps": 15, "percent_of_heat": 2.1}], "heat_capacity_weighted_anharmonic_linewidth_percent_of_frequency": 2.7, "cubic_forces_at_classical_thermal_displacements_percent_of_harmonic": 26, "four_phonon_percent_of_heat_carrying_phonons_scattering": 7, "tunnelling_percent_of_conductivity": 9}, "structure": {"cell": {"a": 6.59, "c": 17.684}, "sites": [["Mg", "3a", 0, 0, 0], ["Cr", "3a", 0, 0, 0.2018], ["Cr", "3a", 0, 0, 0.7013], ["Sn", "3a", 0, 0, 0.5048], ["Se", "9b", 0.0403, 0.3481, 0.2746], ["Se", "9b", 0.0426, 0.6879, 0.7731]], "relaxed_in": "r²SCAN", "starting_structure": "a calculated one from the Alexandria database"}, "ground_state": {"method": "r²SCAN", "program": "dft", "energy_above_hull_meV_per_atom": 82, "magnetic_order": "ferromagnetic"}, "notes_on_the_results": {"notes": ["The conductivity would be 7% higher without four-phonon scattering, and unchanged in the relaxation-time approximation.", "Our own correction for the longest sound waves, which phono3py's mesh samples poorly, gives 12% of the conductivity.", "The grains' walls are taken to scatter every phonon. The conductivity in grains includes 0.20 W/(m K) of tunnelling, which was calculated again with the walls' scattering added to the modes' widths. The values by axis within one grain include tunnelling.", "Tunnelling isn't calculated again for the mean values without four-phonon scattering and with one isotope of each element, but is held at 0.20 W/(m K).", "By the fitted force constants, the lowest optical mode at Γ is 90 cm⁻¹, with 45% of its kinetic energy on Se (33% on Se2 and 12% on Se1), 42% on Sn and 12% on Cr (11% on Cr1); and the lowest mode of the waves that double the cell, at q = (0, 1/2, 1), is 56 cm⁻¹, with 62% of its kinetic energy on Se (33% on Se1 and 29% on Se2) and 26% on Sn. A mode can be low because its atoms are heavy, so these shares needn't show which atom is held most loosely.", "A separate calculation of its harmonic spectrum, by frozen waves, found no imaginary mode at its own wavevectors.", "The remaining notes are on the crystal's structure and ground state.", "Without a U, the gap in r²SCAN of a compound with moments on an open d shell can be several times too narrow."]}, "run_times": {"this_property": ["Drawing of randomly displaced supercells: 2 s on 4 vCPUs (AMD EPYC).", "r²SCAN single point, 146 runs (spin-polarised): from 7 s (30 atoms, 12 k-points) to 3.0 min (50 atoms, 24 k-points) on 16 vCPUs, summing to 81 min.", "PBEsol+U single point, 13 runs (10 atoms, spin-polarised): from 8 s (3×3×3 k-mesh, light settings) to 46 s (50 k-points) on 4 vCPUs (Intel Xeon), summing to 5.2 min.", "PBEsol+U search for the lowest filling of the orbitals, 2 runs (10 atoms, 16 k-points, spin-polarised, light settings): 7 to 18 s each on 4 vCPUs (Intel Xeon).", "PBEsol+U relaxation (10 atoms, 98 k-points, spin-polarised, 5 steps): 17 s on 16 vCPUs (Intel Xeon).", "PBEsol+U single point with band energies (10 atoms, 6×6×6 k-mesh, bands at 92 k-points, spin-polarised): 10 s on 16 vCPUs (AMD EPYC).", "PBEsol+U single point with band energies (10 atoms, 6×6×6 k-mesh, bands at 11 k-points, spin-polarised): 48 s on 4 vCPUs (Intel Xeon).", "PBEsol+U DFPT permittivity and Born charges with their ground state (10 atoms, 6×6×6 k-mesh, further k-points of its own for the field's response, spin-polarised): 1.7 min on 16 vCPUs (AMD EPYC).", "phono3py and FourPhonon, phonon Boltzmann transport with three-phonon scattering and randomly sampled four-phonon processes, after a fit of force constants to given forces (10 atoms, 1,089 three-phonon q-points): 4.5 min on 16 vCPUs (AMD EPYC).", "Together these used 24 vCPU-hours."]}}